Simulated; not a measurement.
{"formula": "MgPt3", "space_group": "Cmmm", "property": "electric field gradients and quadrupole couplings", "method": {"name": "r²SCAN", "program": "dft", "known_error": "These runs use's own PAW data, which differ from the ground state's."}, "notes": ["The gradients are for atoms at rest. Vzz is the tensor's principal value of largest size. A coupling is the size of eQVzz/h, for the isotope's tabulated quadrupole moment Q (Stone, IAEA, INDC(NDS)-0833, 2021). A site's number counts its element's sites in the structure's order.", "Spin–orbit coupling is left out, which can move the gradients at and beside Pt. In our tests it moved some heavy elements' by next to nothing, and Bi's in Bi₂Se₃ by over half."], "caution": "Some of these results are doubtful; see the notes after them.", "structure": {"cell": {"a": 5.622, "b": 7.609, "c": 2.853}, "sites": [["Mg", "2a", 0, 0, 0], ["Pt", "2b", 0.5, 0, 0], ["Pt", "4f", 0.25, 0.25, 0.5]], "relaxed_in": "r²SCAN", "starting_structure": "a calculated one from the Alexandria database"}, "values": {"sites": {"Mg": {"Vzz_1e21_V_per_m2": 0.71, "asymmetry": 0.44, "isotope": "25Mg", "quadrupole_coupling_size_MHz": 3.42, "highest_NQR_line_MHz": 0.99}, "Pt1": {"Vzz_1e21_V_per_m2": -7.44, "asymmetry": 0.22, "Vzz_axis": "along b"}, "Pt2": {"Vzz_1e21_V_per_m2": 12.4, "asymmetry": 0.72, "Vzz_axis": "at 33° to its shortest bond (to Mg)"}}}, "ground_state": {"method": "r²SCAN", "program": "dft", "energy_above_hull_meV_per_atom": 54, "magnetic_order": "none"}, "notes_on_the_results": {"notes": ["By Löwdin's projections in the DFT code, Pt1's d orbitals hold 9.01 electrons, and dxy + dx²−y² − (dxz + dyz)/2 − dz² is +0.04, with z along the axis of Vzz; Pt2's d orbitals hold 9.16 electrons, and dxy + dx²−y² − (dxz + dyz)/2 − dz² is −0.14, with z along the axis of Vzz. These counts move charge from anions to cations, so they compare only between sites with like neighbours, and to about 0.03 electron. A positive imbalance makes Vzz more positive, but uneven p orbitals, which aren't counted, often outweigh it.", "The gradient at Pt1 and Pt2 is what is left of large parts that cancel.", "At Mg, a coarser mesh of k-points may change the gradient by up to a quarter, or by 0.04 × 10²¹ V/m² where it is small.", "We haven't compared a gradient at Pt1 and Pt2 with measurement, so the known error doesn't cover it.", "The remaining notes are on the crystal's structure and ground state.", "The crystal lies 54 meV per atom above another structure of this formula, one from the Materials Project in space group Pm-3m."]}, "run_times": {"this_property": ["r²SCAN single point with electric field gradients (4 atoms, 16,000 k-points): 3.9 min on 4 vCPUs (Intel Xeon).", "r²SCAN single point with electric field gradients on a coarser k-mesh as a check (4 atoms, 6,750 k-points): 1.9 min on 4 vCPUs (Intel Xeon).", "r²SCAN single point (4 atoms, 3,456 k-points): 29 s on 4 vCPUs (Intel Xeon).", "Together these used 25 vCPU-minutes."]}}